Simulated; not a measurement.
{"formula": "SmAlGe", "space_group": "I4_1md", "property": "electric field gradients and quadrupole couplings", "method": {"name": "r²SCAN", "program": "our DFT code", "known_error": "In our tests on 74 crystals, 83 quadrupole couplings of various elements lay typically 10% from the measured ones, and within 25% four times in five, though small ones can be far off."}, "notes": ["The gradients are for atoms at rest. Vzz is the tensor's principal value of largest size. A coupling is the size of eQVzz/h, for the isotope's tabulated quadrupole moment Q (Stone, IAEA, INDC(NDS)-0833, 2021).", "In our tests on five metals of lanthanides with 4f in the core, each relaxed in both codes, our DFT code's and VASP's gradients at atoms other than the lanthanide and Pt differed by up to a quarter, and small ones and their asymmetries by more.", "Any hyperfine field from the 4f moments of Sm is left out.", "The remaining notes are on the crystal's structure and ground state.", "Sm is calculated as trivalent, with its 4f electrons held in the core, so their moment and levels are left out. Its PAW file is pslibrary's, regenerated with an added f projector that was set by agreement with VASP."], "caution": "Some of these results are doubtful; see the notes after them.", "values": {"sites": {"Sm": {"Vzz_1e21_V_per_m2": null}, "Al": {"Vzz_1e21_V_per_m2": -0.29, "asymmetry": 0.5, "Vzz_axis": "at right angles to c", "isotope": "27Al", "quadrupole_coupling_size_MHz": 1.04, "highest_NQR_line_MHz": 0.299}, "Ge": {"Vzz_1e21_V_per_m2": -1.86, "asymmetry": 0.36, "isotope": "73Ge", "quadrupole_coupling_size_MHz": 8.8, "highest_NQR_line_MHz": 1.45}}}, "structure": {"cell": {"a": 4.212, "c": 14.609}, "sites": [["Sm", "4a", 0, 0, 0], ["Al", "4a", 0, 0, 0.4158], ["Ge", "4a", 0, 0, 0.5815]], "relaxed_in": "r²SCAN", "starting_structure": "a calculated one from the Materials Project"}, "ground_state": {"method": "r²SCAN", "program": "our DFT code", "energy_above_hull_meV_per_atom": 0, "magnetic_order_without_4f_moments": "none"}, "notes_on_the_results": {"notes": ["In 10²¹ V/m², Vzz comes out as +1.33 (asymmetry 1.00) at Sm. That isn't given as a value, since the 4f electrons are frozen as a round shell, which leaves out their own gradient.", "By Löwdin's projections, Al's p orbital along the axis of Vzz holds 0.85 electrons, and the two across it 0.68 each on average. These counts move charge from anions to cations, so they compare only between sites with like neighbours, and to about 0.03 electron. In our tests an imbalance of under 0.2 electron followed the gradient poorly.", "At Ge, a coarser mesh of k-points may change the gradient by up to a quarter, or by 0.04 × 10²¹ V/m² where it is small.", "Where the asymmetry is near 1, Vzz's sign and axis say little.", "The remaining notes are on the crystal's structure and ground state.", "Learned potentials relaxed some other structures of this formula and put them higher, and DFT didn't calculate them, so one may still be lower."]}, "run_times": {"this_property": ["Our DFT code, r²SCAN single point with electric field gradients (6 atoms, 3,087 k-points): 18 s on 16 vCPUs (AMD EPYC).", "Our DFT code, r²SCAN single point with electric field gradients (6 atoms, 1,728 k-points): 15 s on 4 vCPUs (AMD EPYC).", "Our DFT code, r²SCAN single point (6 atoms, 800 k-points): 12 s on 4 vCPUs (AMD EPYC).", "Together these used 6.6 vCPU-minutes."]}}